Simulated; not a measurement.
{"series": "Al(CH3CH(CH2)CH3)3* + RuCl2(CO)3* → Al(CH3CH(CH2)CH3)3Cl* + RuCl(CO)3* (CH3CH(CH2)CH3 is isobutyl, C4H9), on the clean faces of conductors", "what_changes": "the face", "about": "These values are gathered from the members' own records, and the series may have further members that aren't given here. A pair of members is compared in the methods that have both. The methods disagree on it if two put it in opposite orders, each by more than any stated margin, and it's otherwise too close to tell if one is within that margin. Signs are counted likewise. A percentage is null where the mean size is within the margin. Agreement between methods doesn't show that they're right.", "quantities": [{"quantity": "the reaction's energy, in eV", "methods_and_checks": ["Plane-wave PAW DFT. rev-vdW-DF2 made the structures and vibrations, from starts that learned potentials proposed, and r²SCAN+rVV10, optB88-vdW and RPBE are single points on those structures. optB88-vdW is close kin to rev-vdW-DF2, so their agreement shows little, and RPBE has no dispersion, so it binds large fragments too weakly. A star marks what is adsorbed. Each fragment is alone in its cell on a clean face, where a film that grows is crowded and rough. Energies are electronic, with no zero-point energy unless they say so. Against 9 binding energies of H, O and small molecules on Ru, Rh and Ir, derived from measurements, the mean absolute error was 0.33 eV (29% of the mean size) in rev-vdW-DF2, 0.49 (43%) in r²SCAN+rVV10, 0.33 (29%) in optB88-vdW and 0.29 (25%) in RPBE. In rev-vdW-DF2, all of them were too strong. RPBE's error is mostly that of NH₃ and two alkanes, which it binds too weakly or not at all. In rev-vdW-DF2, 7 differences between them of over 0.2 eV (0.61 on average) were 25% off, and 100% had the right sign. So rev-vdW-DF2 missed our pass mark (0.2 eV and 25%, with differences under 50% off and 85% right in sign). Trends between faces are barely tested. No measured case had a halogen, a precursor or a large ligand, or was on Mo or a compound. In all 26 whole reactions that were checked against tabulated enthalpies (of metal halides, carbonyls and RuO₄), all four methods put the way from the gaseous precursor to the film too far uphill, by a mean 1.6 to 1.9 eV a molecule (47% to 57% of the mean size). Their spread doesn't show this error, and how it's shared among the steps is unknown."], "members": [{"member": "RuAl(100)", "rev-vdW-DF2": -0.67, "r²SCAN+rVV10": -0.61, "optB88-vdW": -0.67, "RPBE": -0.71}, {"member": "RuAl(110)", "rev-vdW-DF2": 0.15, "r²SCAN+rVV10": 0.22, "optB88-vdW": 0.02, "RPBE": 0.0}]}, {"quantity": "the barrier, as the rise from the reactants to the highest of them, the top and the products, in eV"}]}